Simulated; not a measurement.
{"formula": "BiNbO4", "space_group": "Pnna", "property": "Seebeck coefficient against doping and temperature", "of": {"carriers": "holes"}, "method": {"name": "Boltzmann equation at a constant relaxation time, on HSE06's bands with spin–orbit coupling, as our own script fitted them to its levels and r²SCAN's", "program": "The DFT code and BoltzTraP2 26.3.1"}, "notes": ["BoltzTraP2 interpolated the bands from 181 k-points that symmetry leaves distinct, and misses further points near the edges by about 2 meV.", "Each mass is that of one parabolic band with as many holes and the same conductivity or Seebeck coefficient.", "The values without an axis are for grains of all orientations side by side.", "While one sign of carrier conducts, the coefficient depends on how the relaxation time changes with energy, and not on its length. The second set of values has scattering in proportion to the density of states, which in doped crystals missed measurements by more, nearly always falling short, and sometimes had the wrong sign.", "Doping only moves the Fermi level in the static crystal's bands, which is crude at 10²¹ per cm³. Phonon drag and polarons are left out, and whether the crystal can be so doped or so heated isn't calculated.", "The remaining notes are on the crystal's structure and ground state.", "With spin–orbit coupling a gap in r²SCAN is usually too narrow, so it needn't be nearer the real one than the gap without."], "caution": "Some of these results are doubtful; see the notes after them.", "values": {"net_doping_per_cm3": [1e+18, 1e+19, 1e+20, 1e+21], "seebeck_coefficient_microvolt_per_K": {"300 K": [676, 477, 281, 104], "600 K": [756, 558, 360, 171], "900 K": [798, 600, 402, 207]}, "seebeck_coefficient_with_scattering_by_density_of_states_microvolt_per_K": {"300 K": [638, 440, 244, 75], "600 K": [715, 517, 319, 133], "900 K": [758, 560, 362, 169]}, "seebeck_coefficient_by_axis_microvolt_per_K": {"a": {"300 K": [703, 505, 308, 131], "600 K": [783, 585, 387, 192], "900 K": [817, 618, 420, 221]}, "b": {"300 K": [680, 482, 285, 99], "600 K": [750, 551, 353, 161], "900 K": [788, 589, 391, 196]}, "c": {"300 K": [657, 459, 263, 91], "600 K": [743, 545, 348, 165], "900 K": [794, 596, 398, 208]}}, "conductivity_over_relaxation_time_1e18_per_ohm_m_s": {"300 K": [0.012, 0.12, 1.2, 12], "600 K": [0.012, 0.12, 1.1, 11], "900 K": [0.011, 0.11, 1.1, 10]}, "conductivity_over_relaxation_time_by_axis_1e18_per_ohm_m_s": {"a": {"300 K": [0.0072, 0.072, 0.74, 8.8], "600 K": [0.0086, 0.086, 0.87, 9.3], "900 K": [0.0089, 0.089, 0.89, 9.0]}, "b": {"300 K": [0.015, 0.15, 1.5, 15], "600 K": [0.014, 0.14, 1.4, 13], "900 K": [0.012, 0.12, 1.2, 12]}, "c": {"300 K": [0.014, 0.14, 1.4, 12], "600 K": [0.012, 0.12, 1.2, 11], "900 K": [0.011, 0.11, 1.0, 9.9]}}, "fermi_level_below_the_valence_band_top_eV": {"300 K": [-0.14, -0.08, -0.02, 0.08], "600 K": [-0.33, -0.22, -0.09, 0.05], "900 K": [-0.55, -0.37, -0.19, 0.01]}, "conductivity_mass_in_electron_masses": {"300 K": [2.3, 2.3, 2.3, 2.4], "600 K": [2.4, 2.4, 2.5, 2.5], "900 K": [2.7, 2.7, 2.7, 2.8]}, "seebeck_mass_in_electron_masses": {"300 K": [4.1, 4.1, 4.1, 3.8], "600 K": [3.8, 3.8, 3.8, 3.7], "900 K": [3.5, 3.5, 3.5, 3.4]}, "highest_power_factor_over_relaxation_time_1e10_W_per_m_K2_s": {"300 K": 14, "600 K": 32, "900 K": 44}, "doping_at_that_power_factor_per_cm3": {"300 K": 5e+20, "600 K": 1e+21, "900 K": 1e+21}, "seebeck_coefficient_at_that_power_factor_microvolt_per_K": {"300 K": 149, "600 K": 171, "900 K": 207}, "gap_of_these_bands_eV": 4.06}, "structure": {"cell": {"a": 5.71, "b": 11.728, "c": 5.016}, "sites": [["Bi", "4c", 0.25, 0, 0.2183], ["Nb", "4d", 0.6511, 0.25, 0.25], ["O", "8e", 0.0826, 0.0985, 0.914], ["O", "8e", 0.1429, 0.6943, 0.0041]], "relaxed_in": "r²SCAN", "starting_structure": "a measured one from the Crystallography Open Database"}, "ground_state": {"method": "r²SCAN", "program": "dft", "energy_above_hull_meV_per_atom": 0, "magnetic_order": "none"}, "notes_on_the_results": {"notes": ["The bands are r²SCAN's, corrected by a fit to HSE06's own levels at 62 k-points. Near the edges the fit misses a point that is left out of it by about 18 meV, on average.", "The bands have a gap of 4.06 eV, against a gap of 3.24 eV in r²SCAN with spin–orbit coupling.", "Within 0.3 eV of their top, the valence bands have maxima at a point near k = (0.01, 0, 0.21) (2 valleys), at Γ (one valley, 0.10 eV lower) and at the zone-boundary point k = (0, 0.5, 0) (one valley, shared by 2 bands, 0.19 eV lower). Here k is in the reciprocal axes of the conventional cell. Near the valence band's top the fit misses one of HSE06's own levels by 65 meV, so a valley there may be only the fit's, and the holes' masses and coefficients may be well off. Valleys with a barrier of under 15 meV between them count as one.", "The highest power factor is sought among the dopings of 10¹⁷ to 10²¹ per cm³ that give the coefficient the carriers' own sign, and leave the Fermi level within 0.5 eV of the gap. At 600 and 900 K it is still rising at one of those limits.", "The remaining notes are on the crystal's structure and ground state.", "Without spin–orbit coupling, a wide gap in r²SCAN of an oxide of Bi is typically within about 10% of the measured edge of absorption."], "on_the_method": {"known_error": "In our only tests with gaps over 1 eV in r²SCAN, on three oxides and TiCoSb, whose gaps reach 2.2 eV, it fell short of all 14 measured coefficients, typically by a third."}}, "run_times": {"this_property": ["r²SCAN+SOC single point with band energies, 7 runs (24 atoms, 24 k-points): from 21 s (bands at 8 k-points) to 61 s (bands at 54 k-points) on 16 vCPUs (AMD EPYC), summing to 4.3 min.", "Gaussian-process model of a hybrid's correction to the bands, 5 runs: 2 to 4 s each on 4 vCPUs, summing to 13 s.", "HSE06+SOC single point with band energies, 9 runs (24 atoms, 18 k-points, bands at 6 k-points, light settings): 1.7 to 4.2 min each on 32 vCPUs (AMD EPYC), summing to 22 min.", "BoltzTraP2, band interpolation and Boltzmann transport (24 atoms, 22 bands, 181 irreducible k-points): 5 s on 4 vCPUs (Intel Xeon).", "BoltzTraP2, band interpolation and search for valleys (24 atoms, 22 bands, 181 irreducible k-points): 2 s on 4 vCPUs (Intel Xeon).", "Together these used 13 vCPU-hours."]}}